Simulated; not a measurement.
{"formula": "RbNpVO6", "space_group": "C2", "property": "orbital make-up of the electronic states", "method": {"name": "r²SCAN+U (U = 1 eV on Np and 1 eV on V), with Löwdin's projections of the states", "program": "dft", "known_error": "We haven't tested it with a U on an f shell, and without a U another choice of orbitals often changes a share by 10 to 60% of itself, and typically moves a centre by 0.1 eV, or by 0.3 for an early metal's d and 0.7 for a metal's p."}, "notes": ["The DFT code projects the states on free atoms' orbitals, made orthogonal by Löwdin's method, and our own script averages over energy, so counts and shares are approximate.", "A shell's centre is the mean energy of the middle 80% of its filled states, over all its element's atoms, and its marks are the means around their 10% and 90% points. Its count includes its share of the bonds, so a formally empty shell has one too.", "What a shell has below the lowest energy that is counted, as in the 2s bands of N, O and F, is left out, so its count can be short.", "Energies are from the valence-band top, and states are counted down to −12 eV, or −17 for Rb 4p. A shell may have gaps between its marks, so its centre is a mean and needn't be a level. Weight in a distant band can pull a mark far out, and the centre too.", "The U lowers the filled states of the shell that it acts on and raises the empty ones, so these figures depend on its size.", "In reality the 5f states of Np are much changed by spin–orbit coupling and by correlation, which are left out, so their figures are only a rough guide.", "The shares of the highest filled and the lowest empty state are means over any states that are degenerate with them. Those within 0.3 eV can differ, since a flatter band nearby can outweigh that state.", "The rest of the states lies in shells that aren't named, such as most elements' outer s, or in no orbital, as between the atoms. Most metals' empty p shells aren't projected on, so their neighbours' counts and shares take in part of that weight.", "The d shell of Np is wide enough to take in part of the neighbours' states, so its weight in the filled states can be too high.", "These states are calculated without spin–orbit coupling, which would split Rb 4p.", "The remaining notes are on the crystal's structure and ground state.", "The ground state's moments on neptunium are the spins alone, without the orbital moments that spin–orbit coupling brings. The real moments on neptunium, and their order, may be quite different, or they may vanish.", "With spin–orbit coupling a gap in r²SCAN+U is usually too narrow, so it needn't be nearer the real one than the gap without.", "r²SCAN+U can choose the wrong magnetic order, or give one to a crystal that really has none."], "caution": "The crystal's structure or ground state is in some doubt; see the notes after the results.", "structure": {"cell": {"a": 5.059, "b": 11.057, "c": 6.083, "beta": 96.33}, "sites": [["Rb", "2a", 0, 0, 0], ["Np", "2b", 0, 0.7026, 0.5], ["V", "2b", 0, 0.4214, 0.5], ["O", "4c", 0.1416, 0.5243, 0.3414], ["O", "4c", 0.2468, 0.7035, 0.7314], ["O", "4c", 0.2479, 0.8406, 0.3498]], "relaxed_in": "r²SCAN+U (U = 1 eV on Np and 1 eV on V)", "starting_structure": "a calculated one from the Alexandria database"}, "values": {"filled_shells": {"Rb 4p": {"electrons_per_atom": 6.0, "centre_eV": -8.46, "lower_mark_eV": -8.5, "upper_mark_eV": -8.4}, "Np 6d": {"electrons_per_atom": 1.6, "centre_eV": -3.38, "lower_mark_eV": -4.0, "upper_mark_eV": -2.1}, "Np 5f": {"electrons_per_atom": 3.7, "centre_eV": -1.46, "lower_mark_eV": -3.1, "upper_mark_eV": 0.0}, "V 3d": {"electrons_per_atom": 2.9, "centre_eV": -3.25, "lower_mark_eV": -4.0, "upper_mark_eV": -2.1}, "O 2p": {"electrons_per_atom": 4.6, "centre_eV": -2.35, "lower_mark_eV": -3.8, "upper_mark_eV": -0.8}}, "shares_within_0.3_eV_of_the_valence_band_top_percent": {"Np 5f": 91, "O 2p": 8, "the rest": 1}, "shares_within_0.3_eV_of_the_conduction_band_bottom_percent": {"Np 5f": 82, "O 2p": 9, "V 3d": 7, "the rest": 2}, "shares_of_the_highest_filled_state_percent": {"Np 5f": 88, "O 2p": 11}, "shares_of_the_lowest_empty_state_percent": {"Np 5f": 88, "V 3d": 7, "O 2p": 2, "the rest": 3}, "other_spins_edge_below_the_valence_band_top_eV": 0.29, "other_spins_edge_above_the_conduction_band_bottom_eV": 0.45, "top_and_bottom_have_opposite_spins": false}, "ground_state": {"method": "r²SCAN+U", "program": "dft", "energy_above_hull_meV_per_atom": 0, "magnetic_order": "ferromagnetic", "kind_of_order_is_decided_in_this_method": false}, "notes_on_the_results": {"notes": ["The highest energy at which Rb 4p holds most of the states is −8.39 eV, and the next band begins 4.15 eV above that.", "The remaining notes are on the crystal's structure and ground state.", "The magnetic order is undecided, since the lowest states are too close to rank with confidence.", "The gap depends on the order: in r²SCAN+U and on the same k-points, another state, with opposed spins and no net moment, has a gap that is 0.09 eV wider.", "The electrons with a U may settle in several states, and this is the lowest that a search found in this cell."]}, "run_times": {"this_property": ["r²SCAN+U single point with density of states (9 atoms, 144 k-points, 1,296-point k-mesh for the density of states, spin-polarised): 3.0 min on 16 vCPUs (Intel Xeon)."]}}